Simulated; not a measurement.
{"material": "amorphous C₇₈B₉Si₈N₅ at 3.133 g/cm³", "nominal_atomic_percent": {"B": 9.0, "C": 78.0, "N": 5.0, "Si": 8.0}, "how_its_cells_were_made": "Learned potentials (NEPs) cooled 6 melts of about 100 atoms (starting temperature 4800 to 5700 K) at 10 to 48 K/ps, at the stated density. Of several coolings of each, the amorphous one of lowest energy was annealed by the learned potential PET-MAD. The amorphous ones were 6 from NEP89. VASP, in r²SCAN+rVV10 without spin, then relaxed each glass's atoms at 0 K. Springs hindered gas molecules from forming while it was hot. The density is an input. So fast a quench leaves far more dangling bonds than a real film has, and the composition may really crystallise or unmix.", "cell": "Number 4 of 6. One cell's values scatter about the glass's.", "atoms_in_the_cell": {"B": 9, "C": 78, "N": 5, "Si": 8}, "structure": {"method": "A learned potential's quench, last relaxed in r²SCAN+rVV10 by our DFT code.", "cubic_cell_side_angstrom": 8.897, "positions_angstrom": {"B": [[7.74, 7.4, 4.32], [1.39, 6.32, 8.84], [8.63, 3.28, 8.32], [4.48, 8.19, 8.75], [2.6, 8.44, 4.16], [6.82, 2.73, 6.01], [4.36, 4.84, 1.9], [0.55, 7.1, 6.3], [3.81, 2.69, 6.21]], "C": [[4.53, 8.74, 1.42], [5.24, 2.67, 2.61], [8.81, 1.0, 8.64], [8.22, 3.52, 1.02], [1.56, 0.87, 6.17], [3.94, 1.2, 5.69], [6.55, 0.61, 8.34], [1.94, 6.11, 6.67], [7.93, 5.55, 8.15], [2.65, 2.81, 7.21], [3.17, 6.84, 7.21], [2.13, 0.3, 8.4], [2.48, 4.07, 8.05], [1.44, 5.17, 7.78], [7.64, 1.07, 5.28], [8.4, 1.21, 4.06], [8.2, 0.98, 1.12], [8.88, 5.06, 3.06], [2.84, 5.81, 3.82], [0.0, 4.64, 7.62], [2.23, 7.44, 2.09], [6.05, 8.75, 1.71], [0.81, 2.16, 8.47], [1.87, 6.93, 3.47], [8.17, 6.88, 7.58], [8.0, 8.76, 3.35], [4.78, 0.12, 6.49], [2.35, 0.93, 0.88], [0.7, 8.73, 8.2], [6.28, 1.76, 3.38], [5.85, 4.14, 2.31], [5.21, 0.59, 5.19], [4.8, 6.64, 0.23], [4.38, 5.91, 7.89], [2.04, 0.59, 3.16], [0.54, 8.71, 6.63], [3.86, 1.08, 1.18], [8.77, 6.44, 4.99], [7.37, 2.57, 7.45], [7.69, 1.13, 7.65], [4.8, 3.45, 7.3], [1.89, 1.62, 7.5], [5.32, 6.08, 4.59], [6.26, 1.62, 5.03], [0.16, 7.4, 8.72], [6.22, 6.51, 0.57], [0.96, 2.65, 2.14], [4.6, 2.36, 1.14], [7.69, 2.29, 3.21], [1.97, 4.76, 1.6], [6.24, 7.27, 4.73], [8.11, 0.48, 6.41], [1.68, 2.34, 0.83], [3.78, 7.64, 2.16], [3.92, 6.31, 1.36], [2.96, 4.66, 2.78], [3.53, 8.16, 6.56], [4.13, 6.48, 4.12], [0.58, 4.23, 1.98], [8.77, 8.71, 1.93], [6.39, 0.24, 3.1], [6.79, 0.66, 0.79], [1.97, 2.02, 3.24], [6.91, 7.51, 1.19], [3.13, 8.19, 8.0], [5.51, 8.78, 7.73], [3.97, 4.43, 8.15], [6.77, 4.07, 0.98], [2.34, 6.24, 1.11], [6.97, 5.34, 0.22], [2.47, 3.66, 0.62], [1.54, 8.83, 1.94], [5.44, 8.45, 4.11], [2.78, 0.17, 5.62], [4.1, 7.85, 3.64], [3.96, 3.76, 0.76], [0.53, 6.18, 3.68], [8.4, 2.26, 1.88]], "N": [[8.32, 7.55, 1.19], [3.81, 3.79, 5.12], [7.0, 4.05, 5.31], [0.97, 3.73, 5.25], [5.48, 5.92, 6.99]], "Si": [[1.01, 2.03, 4.81], [5.92, 2.85, 8.62], [6.49, 7.34, 6.77], [3.56, 3.1, 3.48], [8.56, 4.75, 5.8], [2.34, 4.85, 5.29], [5.34, 4.68, 5.78], [7.3, 4.13, 3.51]]}}, "density": {"method": "It's an input.", "g_per_cm3": 3.13}, "pressure": {"method": "The static pressure at that density, in r²SCAN+rVV10 by our DFT code.", "known_error": "It was within 1.5 GPa of VASP's in 19 films. It depends on the quench, and isn't a prediction of a deposited film's stress.", "gpa": 8.7}, "thermal_conductivity": {"method": "Calculated by the harmonic theory of Allen and Feldman, in r²SCAN+rVV10 without spin, by our plane-wave PAW DFT code. That relaxed the cell's atoms again at its volume, to 0.003 eV/Å, and found its force constants by perturbation theory, at 500 eV and the k-point (¼, ¼, ¼). They were interpolated to 4×4×4 wavevectors. The long-ranged forces of the Born charges are left out in this cell, where the filled and empty levels at that k-point, which may be a defect's, lie within 0.5 eV, and the levels there are smeared by 0.05 eV. A mode's diffusivity sums its couplings to the others by the heat flux, and we gave that sum's delta function a Gaussian's standard deviation of 2.7 meV, which is four spacings of the lower half of the modes. The modes have Bose–Einstein statistics, and the structure is frozen at every temperature. Anharmonicity, the long free paths of sound waves, any electrons' heat and a film's interfaces are left out.", "known_error": "It failed its check, and can read far too low. For 17 films of silicon nitride, silicon and carbon at room temperature, it gave a median 0.7 of the measured value, and 0.4 to 1.0 for eight in ten. It told them apart no better than one constant does. Hydrogenated silicon came out at a third of the measured value, and a bulk diamond-like carbon at under a tenth. Three carbon films read 0.8 to 1.5 at room temperature, and 0.4 to 0.9 at 100 K.", "cautions": ["Some of these results are doubtful; see the notes after them."], "at_300_k_w_per_m_k": 1.85, "along_x_y_and_z_at_300_k_w_per_m_k": [1.99, 1.84, 1.73], "by_temperature_w_per_m_k": {"100 K": 0.455, "150 K": 0.85, "200 K": 1.23, "250 K": 1.57, "300 K": 1.85, "400 K": 2.26, "500 K": 2.53, "600 K": 2.71}, "notes_on_the_results": {"cautions": ["In this cell, halving or doubling the Gaussian changes the value at 300 K by 15%.", "In this cell, halving or doubling the Gaussian changes the value at 100 K by 44%."]}}, "run_times": ["r²SCAN+rVV10 relaxation, perturbation theory and Allen–Feldman sums in our DFT code (100 atoms): 307 s on 16 vCPUs (AMD EPYC)."]}